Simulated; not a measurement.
{"formula": "SnO", "space_group": "Pmn2_1", "property": "one free layer's structure and bands, and the energy to peel it off the crystal", "method": {"name": "r²SCAN+rVV10, with HSE06 for the gap that is marked so", "program": "dft", "known_error": "In our tests its exfoliation energies lay within the wide scatter of measurements for three crystals and 35% under the one measurement for a fourth, the gaps of 11 monolayers were on average a fifth narrower than tunnelling spectra give on a substrate (which itself narrows them), and the ionisation energies of three dichalcogenides were within 0.15 eV of the usual values on a substrate, so that with the narrow gaps their affinities came out 0.4 to 0.6 eV too large, while wide-gap BN's ionisation energy was 1.5 eV too small. Those tests were all without HSE06."}, "notes": ["X lies along the layer's a, and Y along its b.", "Here k is in the reciprocal vectors of the layer's cell.", "The layer's other figures leave out spin–orbit coupling.", "The layer was relaxed with about 14 Å of vacuum between its images, keeping its symmetry, and wasn't tested for distortions or unstable vibrations. Its cell is converged to about 0.3% by its stress, with any steps made between relaxations in fixed cells.", "The space group and the ground state are the bulk crystal's, as are the sizes of the errors in the later notes, though their warnings about the method hold for the layer too.", "The remaining notes are on the crystal's structure and ground state.", "A real form can lie above another if it is made at high pressure or temperature. DFT can also misrank two forms, as r²SCAN puts rutile above anatase, and hcp Co above bcc.", "The gap in r²SCAN+rVV10 is typically 20 to 30% too narrow, by our tests."], "caution": "Some of these results are doubtful; see the notes after them.", "values": {"exfoliation_energy_meV_per_Å2": 22.3, "exfoliation_energy_meV_per_atom": 74, "layer_band_gap_eV": 2.91, "layer_gap_is_direct": false, "layer_least_direct_gap_eV": 3.2, "layer_valence_top_at": "a point near k = (0.43, 0.33)", "layer_conduction_bottom_at": "a point 0.9 of the way from Γ to X", "layer_band_gap_hse06_eV": 3.38, "layer_band_gap_with_spin_orbit_eV": 2.84, "layer_ionisation_energy_eV": 5.72, "layer_electron_affinity_eV": 2.8, "layer_magnetic_order": "none", "layer_thickness_between_outermost_nuclei_Å": 2.64, "layer_strain_when_freed_percent": {"least": -0.9, "greatest": 0.7}, "layer_spacing_in_the_crystal_Å": 5.76, "shortest_contact_between_layers_Å": 3.92}, "structure": {"free_layer": {"layer_group_in_its_standard_setting": "pm2_1n", "cell": {"a": 3.327, "b": 3.963, "gamma": 90.0}, "columns": ["element", "x", "y", "height_Å"], "atoms": [["Sn", 0.0, 0.1069, -1.321], ["Sn", 0.5, 0.6069, 1.321], ["O", 0.5, 0.3931, -0.615], ["O", 0.0, 0.8931, 0.615]], "relaxed_in": "r²SCAN+rVV10"}, "bulk_crystal": {"cell": {"a": 3.303, "b": 5.757, "c": 4}, "sites": [["Sn", "2a", 0, 0.2295, 0], ["O", "2a", 0, 0.8935, 0.2154]], "relaxed_in": "r²SCAN+rVV10", "starting_structure": "a calculated one from the Materials Project"}}, "ground_state": {"method": "r²SCAN+rVV10", "program": "dft", "energy_above_hull_meV_per_atom": 130, "magnetic_order": "none"}, "notes_on_the_results": {"notes": ["Where the edges lie is less sure than the gap, since other valleys may come close.", "In HSE06, by the DFT code, at the same positions and without spin–orbit coupling, the layer's gap is 3.38 eV, indirect by 0.28 eV. The crystal's gap in HSE06 is 2.08 eV.", "In the DFT code's r²SCAN+rVV10, the layer's gap is 2.84 eV with spin–orbit coupling and 2.91 eV without.", "The shortest contact between the crystal's layers is Sn–O, which may be partly a chemical bond, unlike those in the van der Waals crystals of our tests.", "The remaining notes are on the crystal's structure and ground state.", "Another structure of this formula, a measured one (COD 1100021) in space group P4/nmm, lies 91 meV per atom below the crystal."]}, "run_times": {"this_property": ["r²SCAN+rVV10 single point, 6 runs (4 atoms): from 4 s (210 k-points) to 10 s (42 k-points, cell with vacuum) on 4 vCPUs, summing to 44 s.", "r²SCAN+rVV10 relaxation in a fixed cell, 6 runs (4 atoms, 42 k-points, cell with vacuum): from 12 s (3 steps) to 40 s (4 steps) on 4 vCPUs, summing to 2.1 min.", "r²SCAN+rVV10 single point with band energies, 6 runs (4 atoms, cell with vacuum): from 6 s (42 k-points, bands at 10 k-points) to 22 s (42 k-points, bands at 48 k-points) on 4 vCPUs (AMD EPYC), summing to 62 s.", "HSE06 single point with band energies, 2 runs (4 atoms): 16 s (120 k-points, bands at 5 k-points) and 44 s (50 k-points, bands at 6 k-points) on 16 vCPUs (AMD EPYC).", "r²SCAN+rVV10+SOC single point with band energies (4 atoms, 30 k-points, bands at 16 k-points): 43 s on 4 vCPUs (Intel Xeon).", "Together these used 34 vCPU-minutes."]}}